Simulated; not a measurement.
{"formula": "Mg8Ag2In", "space_group": "C2/m", "property": "electric field gradients and quadrupole couplings", "method": {"name": "r²SCAN", "program": "dft", "known_error": "In our tests on 74 crystals, 83 quadrupole couplings of various elements lay typically 10% from the measured ones, and within 25% four times in five, though small ones can be far off."}, "notes": ["The gradients are for atoms at rest. Vzz is the tensor's principal value of largest size. A coupling is the size of eQVzz/h, for the isotope's tabulated quadrupole moment Q (Stone, IAEA, INDC(NDS)-0833, 2021). A site's number counts its element's sites in the structure's order.", "Spin–orbit coupling is left out, which can move the gradients at and beside In. In our tests it moved some heavy elements' by next to nothing, and Bi's in Bi₂Se₃ by over half."], "caution": "Some of these results are doubtful; see the notes after them.", "values": {"sites": {"Mg1": {"Vzz_1e21_V_per_m2": -1.78, "asymmetry": 0.96, "isotope": "25Mg", "quadrupole_coupling_size_MHz": 8.55, "highest_NQR_line_MHz": 2.28}, "Mg2": {"Vzz_1e21_V_per_m2": 0.5, "asymmetry": 0.26, "isotope": "25Mg", "quadrupole_coupling_size_MHz": 2.42, "highest_NQR_line_MHz": 0.717}, "Mg3": {"Vzz_1e21_V_per_m2": 1.06, "asymmetry": 0.82, "isotope": "25Mg", "quadrupole_coupling_size_MHz": 5.12, "highest_NQR_line_MHz": 1.39}, "Ag": {"Vzz_1e21_V_per_m2": 4.63, "asymmetry": 0.98}, "In": {"Vzz_1e21_V_per_m2": 5.24, "asymmetry": 0.08, "Vzz_axis": "at 79° to its shortest bond (to Mg)", "isotope": "115In", "quadrupole_coupling_size_MHz": 97.9, "highest_NQR_line_MHz": 16.3}}}, "structure": {"cell": {"a": 7.947, "b": 12.812, "c": 5.036, "beta": 109.35}, "sites": [["Mg", "4g", 0, 0.2317, 0], ["Mg", "4i", 0.3942, 0, 0.1996], ["Mg", "8j", 0.203, 0.1209, 0.6017], ["Ag", "4h", 0, 0.3069, 0.5], ["In", "2a", 0, 0, 0]], "relaxed_in": "r²SCAN", "starting_structure": "a calculated one from the Alexandria database"}, "ground_state": {"method": "r²SCAN", "program": "dft", "energy_above_hull_meV_per_atom": 79, "magnetic_order": "none"}, "notes_on_the_results": {"notes": ["At In, a coarser mesh of k-points changes the gradient by 11%.", "By Löwdin's projections, In's p orbital along the axis of Vzz holds 1.26 electrons, and the two across it 1.28 each on average. These counts move charge from anions to cations, so they compare only between sites with like neighbours, and to about 0.03 electron. In our tests an imbalance of under 0.2 electron followed the gradient poorly.", "At Mg1, Mg2, Mg3 and Ag, a coarser mesh of k-points may change the gradient by up to a quarter, or by 0.04 × 10²¹ V/m² where it is small.", "Where the asymmetry is near 1, Vzz's sign and axis say little."]}, "run_times": {"this_property": ["r²SCAN single point with electric field gradients, 2 runs (11 atoms): 14 s (350 k-points) and 41 s (825 k-points) on 16 vCPUs (Intel Xeon).", "r²SCAN single point (11 atoms, 350 k-points): 17 s on 16 vCPUs (Intel Xeon).", "Together these used 19 vCPU-minutes."]}}